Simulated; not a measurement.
{"formula": "Ag2AsS2", "space_group": "Pc", "property": "a calculation that gave no result", "of": {"calculation": "a switching path"}, "method": {"name": "a switching path, for the crystal as relaxed in r²SCAN", "program": "The DFT code for the ground state"}, "notes": ["The remaining notes are on the crystal's structure and ground state.", "r²SCAN puts Cu's and Ag's filled d levels too high, so such a compound's gap is typically 0.6 to 1.1 eV too narrow, and can close."], "caution": "The crystal's structure or ground state is in some doubt; see the notes after the results.", "structure": {"cell": {"a": 9.696, "b": 13.013, "c": 6.9, "beta": 99.29}, "sites": [["Ag", "2a", 0, 0.0013, 0], ["Ag", "2a", 0.1115, 0.1751, 0.7538], ["Ag", "2a", 0.1196, 0.2949, 0.1501], ["Ag", "2a", 0.1992, 0.4038, 0.5623], ["Ag", "2a", 0.3992, 0.0985, 0.2596], ["Ag", "2a", 0.5134, 0.3932, 0.4696], ["Ag", "2a", 0.7296, 0.1047, 0.7399], ["Ag", "2a", 0.8515, 0.4074, 0.97], ["As", "2a", 0.4643, 0.333, 0.0205], ["As", "2a", 0.4721, 0.1879, 0.7784], ["As", "2a", 0.7769, 0.1836, 0.1931], ["As", "2a", 0.7869, 0.3247, 0.4446], ["S", "2a", 0.0055, 0.1317, 0.2518], ["S", "2a", 0.248, 0.4005, 0.941], ["S", "2a", 0.3199, 0.0794, 0.8894], ["S", "2a", 0.3509, 0.2451, 0.4926], ["S", "2a", 0.5867, 0.4355, 0.8529], ["S", "2a", 0.6731, 0.0683, 0.3592], ["S", "2a", 0.8875, 0.2568, 0.7314], ["S", "2a", 0.9542, 0.4202, 0.3392]], "relaxed_in": "r²SCAN", "starting_structure": "a measured one from the Crystallography Open Database"}, "ground_state": {"method": "r²SCAN", "program": "dft", "energy_above_hull_meV_per_atom": 0, "magnetic_order": "none"}, "notes_on_the_results": {"notes": ["The polarisation would be the change from a reference, a non-polar structure halfway to the reversed crystal, and each near one that DFT was given couldn't be relaxed, or changed too far as it relaxed. The search went on to far references, which take a large shear, or a shift of over 1.2 Å for some atom or 0.56 Å as a root mean square. Their paths' values are printed only for comparison, since a real crystal may well not switch by so long a route. A far one, in space group P-1, lies 6.1 meV per atom above the crystal. Its unrelaxed path's barrier is 14.4 meV per atom, and it carries 5.5 μC/cm². Of three far references that were found, DFT was given only the one that a learned potential, PET-OMat, chose after relaxing each itself. No value here is the potential's.", "The remaining notes are on the crystal's structure and ground state.", "The crystal's relaxation moved far from the starting structure."]}, "run_times": {"this_calculation": ["r²SCAN relaxation, 2 runs (40 atoms): 66 s (24 k-points, 12 steps) and 87 s (30 k-points, 13 steps) on 16 vCPUs (Intel Xeon).", "r²SCAN single point, 2 runs (40 atoms, 48 k-points): 37 to 41 s each on 16 vCPUs (AMD EPYC).", "The learned potential PET-OMat, screening of polarisation-switching paths (40 atoms, 3 paths): 38 s on 4 vCPUs (Intel Xeon).", "r²SCAN single point with band energies, 3 runs (40 atoms, 32 k-points): from 42 s (bands at 22 k-points) to 90 s (bands at 107 k-points) on 16 vCPUs (Intel Xeon), summing to 3.0 min.", "r²SCAN single point with Berry-phase polarisation, 10 runs (40 atoms, 24 k-points): 25 to 41 s each on 16 vCPUs (Intel Xeon), summing to 5.5 min.", "Together these used 3.3 vCPU-hours."]}}